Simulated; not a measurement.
{"formula": "Al(OH)2Cl·2H2O", "space_group": "C2/c", "property": "Seebeck coefficient against doping and temperature", "of": {"carriers": "electrons"}, "method": {"name": "Boltzmann equation at a constant relaxation time, on HSE06's bands with spin–orbit coupling, as our own script fitted them to its levels and r²SCAN's", "program": "The DFT code and BoltzTraP2 26.3.1", "known_error": "In our only tests with gaps over 1 eV in r²SCAN, on three oxides and TiCoSb, whose gaps reach 2.2 eV, it fell short of all 14 measured coefficients, typically by a third."}, "notes": ["BoltzTraP2 interpolated the bands from 132 k-points that symmetry leaves distinct, and misses further points near the edges by about 2 meV.", "Each mass is that of one parabolic band with as many electrons and the same conductivity or Seebeck coefficient.", "The values without an axis are for grains of all orientations side by side. In so low a symmetry the axes are the conductivity's principal ones, which are found anew at each doping and temperature.", "While one sign of carrier conducts, the coefficient depends on how the relaxation time changes with energy, and not on its length. The second set of values has scattering in proportion to the density of states, which in doped crystals missed measurements by more, nearly always falling short, and sometimes had the wrong sign.", "The highest power factor is sought among the dopings of 10¹⁷ to 10²¹ per cm³ that give the coefficient the carriers' own sign, and leave the Fermi level within 0.5 eV of the gap.", "Doping only moves the Fermi level in the static crystal's bands, which is crude at 10²¹ per cm³. Phonon drag and polarons are left out, and whether the crystal can be so doped or so heated isn't calculated.", "The remaining notes are on the crystal's structure and ground state.", "The gap in r²SCAN+rVV10 is typically 20 to 30% too narrow, by our tests."], "caution": "Some of these results are doubtful; see the notes after them.", "structure": {"cell": {"a": 8.731, "b": 13.146, "c": 5.123, "beta": 124.44}, "sites": [["Al", "4e", 0, 0.0506, 0.25], ["O", "8f", 0.1399, 0.0399, 0.6851], ["O", "8f", 0.1503, 0.1642, 0.2705], ["H", "8f", 0.0906, 0.2166, 0.1055], ["H", "8f", 0.2492, 0.0769, 0.8429], ["H", "8f", 0.268, 0.1502, 0.2961], ["Cl", "4e", 0, 0.6648, 0.25]], "relaxed_in": "r²SCAN+rVV10", "starting_structure": "a measured one from the Crystallography Open Database"}, "values": {"net_doping_per_cm3": [1e+18, 1e+19, 1e+20, 1e+21], "seebeck_coefficient_microvolt_per_K": {"300 K": [-400, -210, -67, null], "600 K": [-490, -295, -122, null], "900 K": [-544, -347, -164, null]}, "seebeck_coefficient_with_scattering_by_density_of_states_microvolt_per_K": {"300 K": [-351, -167, -43, null], "600 K": [-442, -248, -86, null], "900 K": [-494, -298, -121, null]}, "seebeck_coefficient_by_axis_microvolt_per_K": {"best conducting": {"300 K": [-400, -210, -67, null], "600 K": [-491, -295, -122, null], "900 K": [-544, -348, -164, null]}, "second": {"300 K": [-400, -210, -67, null], "600 K": [-490, -295, -122, null], "900 K": [-544, -347, -163, null]}, "third": {"300 K": [-400, -210, -67, null], "600 K": [-490, -295, -122, null], "900 K": [-544, -347, -164, null]}}, "conductivity_over_relaxation_time_1e18_per_ohm_m_s": {"300 K": [0.057, 0.57, 5.5, null], "600 K": [0.056, 0.56, 5.4, null], "900 K": [0.054, 0.54, 5.3, null]}, "conductivity_over_relaxation_time_by_axis_1e18_per_ohm_m_s": {"best conducting": {"300 K": [0.06, 0.59, 5.7, null], "600 K": [0.058, 0.58, 5.6, null], "900 K": [0.057, 0.57, 5.5, null]}, "second": {"300 K": [0.057, 0.57, 5.4, null], "600 K": [0.055, 0.55, 5.4, null], "900 K": [0.054, 0.54, 5.3, null]}, "third": {"300 K": [0.055, 0.55, 5.3, null], "600 K": [0.054, 0.54, 5.2, null], "900 K": [0.052, 0.52, 5.1, null]}}, "fermi_level_above_the_conduction_band_bottom_eV": {"300 K": [-0.05, 0.02, 0.15, null], "600 K": [-0.17, -0.04, 0.14, null], "900 K": [-0.3, -0.11, 0.12, null]}, "conductivity_mass_in_electron_masses": {"300 K": [0.49, 0.49, 0.51, null], "600 K": [0.5, 0.51, 0.52, null], "900 K": [0.52, 0.52, 0.53, null]}, "seebeck_mass_in_electron_masses": {"300 K": [0.48, 0.48, 0.49, null], "600 K": [0.49, 0.49, 0.5, null], "900 K": [0.49, 0.49, 0.5, null]}, "highest_power_factor_over_relaxation_time_1e10_W_per_m_K2_s": {"300 K": 2.9, "600 K": 8.1, "900 K": 15}, "doping_at_that_power_factor_per_cm3": {"300 K": 3e+19, "600 K": 9e+19, "900 K": 2e+20}, "seebeck_coefficient_at_that_power_factor_microvolt_per_K": {"300 K": -130, "600 K": -132, "900 K": -135}, "gap_of_these_bands_eV": 7.05}, "ground_state": {"method": "r²SCAN+rVV10", "program": "dft", "energy_above_hull_meV_per_atom": 8, "magnetic_order": "none"}, "notes_on_the_results": {"notes": ["The bands are r²SCAN's, corrected by a fit to HSE06's own levels at 60 k-points. Near the edges the fit misses a point that is left out of it by about 15 meV, on average.", "The bands have a gap of 7.05 eV, against a gap of 5.92 eV in r²SCAN with spin–orbit coupling.", "Within 0.3 eV of their bottom, the conduction bands have minima at Γ (one valley). Near the valence band's top the fit misses one of HSE06's own levels by 51 meV.", "A null Seebeck coefficient at one doping is where the Fermi level would lie over 0.5 eV beyond the gap, which wasn't calculated."]}, "run_times": {"this_property": ["r²SCAN single point (24 atoms, 45 k-points): 9 s on 4 vCPUs (AMD EPYC).", "r²SCAN single point (24 atoms, 160 k-points): 7 s on 16 vCPUs (AMD EPYC).", "r²SCAN single point with band energies (24 atoms, 45 k-points, bands at 97 k-points): 8 s on 16 vCPUs (AMD EPYC).", "r²SCAN single point with band energies (24 atoms, 45 k-points, bands at 12 k-points): 11 s on 4 vCPUs (AMD EPYC).", "r²SCAN+SOC single point with band energies, 5 runs (24 atoms, 45 k-points): from 8 s (bands at 11 k-points) to 20 s (bands at 80 k-points) on 16 vCPUs (AMD EPYC), summing to 69 s.", "Gaussian-process model of a hybrid's correction to the bands, 4 runs: 1 to 2 s each on 4 vCPUs (AMD EPYC), summing to 7 s.", "HSE06+SOC single point with band energies, 3 runs (24 atoms, 24 k-points, light settings): from 65 s to 76 s (both of those: bands at 15 k-points) on 16 vCPUs (AMD EPYC), summing to 3.5 min.", "BoltzTraP2, band interpolation and Boltzmann transport (24 atoms, 12 bands, 132 irreducible k-points): 6 s on 4 vCPUs (AMD EPYC).", "BoltzTraP2, band interpolation and search for valleys (24 atoms, 12 bands, 132 irreducible k-points): 4 s on 4 vCPUs (AMD EPYC).", "Together these used 81 vCPU-minutes."]}}